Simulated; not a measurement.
{"material": "amorphous Sc₀.₆B₀.₄O₁.₅ on GaN", "family": "amorphous insulators on GaN and silicon carbide", "design": {"channel": "GaN", "host": "Sc", "guest": "B", "share": 0.4, "nitrogen": 0}, "what": "one periodic stack of amorphous Sc₀.₆B₀.₄O₁.₅ and GaN(0001), with two interfaces", "formula": "Ga120Sc30B20H18N120O84", "method": "Quenched from the melt with the learned potential PET-MAD, and partly relaxed in r²SCAN with the channel's inner planes held. The barriers use this stack's line-up, HSE06 edges for the channel, and dielectric-dependent PBE0 edges for the vibrating glass. The channel is two mirrored halves, whose backs are capped with hydrogen and face each other across a gap.", "check_against_measurements": {"summary": "Barriers for holes were compared with 18 photoemission values from three groups, mostly of simple oxides on GaN. A change of insulator within one group's values was 0.63 eV off, against 1.03 eV for predicting no change, but among the metal oxides alone it was hardly better than predicting no change. Barriers for electrons failed the same check (1.6 eV off, no better than no change), and oxynitrides, the interface's own dipole and the other properties are unchecked.", "properties": {"barrier for holes": {"bar": "missed, with an error in a change of 0.63 eV, where 0.5 was allowed and predicting no change gives 1.03", "least_change_taken_as_resolved": "0.65 eV"}}, "failed": {"barrier for electrons": "an error in a change of 1.63 eV, against a bar of 0.50 and 1.60 for predicting no change"}}, "known_limit": "Against 12 measured cases on GaN and SiC, ten of this method's conduction edges were within about 0.8 eV, as often high as low. MgO's was about 3 eV too low, and that of an oxide of Al and Ti 1.5 eV too high. So a change in the barrier for electrons between insulators was no better than predicting none.", "caveats": ["By our own rule, a cell is partly crystallised if its cations' strongest Bragg peak is over half a perfect crystal's. Glassy ones have 0.15 to 0.4 of it, and some lie between.", "The hybrid's gaps of these glasses can miss those of real films by about 2 eV either way. Silica's is 9.9 eV against a measured 8.9 (Afanas'ev and Stesmans, 2000), and MgO's barriers on GaN are 2.3 eV for holes and 0.1 for electrons, against a measured 1.2 and 2.8 (Supardan and colleagues, 2019)."], "quench_ps": 13.8, "partly_crystallised": false, "strongest_bragg_peak_of_the_cations": 0.28, "barriers_ev": {"electrons": 2.64, "holes": 1.201}, "r2scan_gap_at_one_k_point_ev": 1.901, "largest_force_left_ev_angstrom": 0.415, "structure_from_learned_potential": {"lattice_angstrom": [[9.567, 5.524, 0.0], [-9.567, 5.524, 0.0], [0.0, 0.0, 47.831]], "sites_fractional": [["Ga", 1.0, 0.4989, 0.5862], ["Ga", 0.1641, 0.8306, 0.5879], ["Ga", 0.9971, 0.9917, 0.5869], ["Ga", 0.162, 0.3291, 0.5856], ["Ga", 0.3358, 0.6663, 0.5858], ["Ga", 0.3333, 0.1675, 0.5856], ["Ga", 0.5017, 0.4979, 0.5855], ["Ga", 0.6668, 0.834, 0.5863], ["Ga", 0.4962, 0.9971, 0.5875], ["Ga", 0.6652, 0.331, 0.5859], ["Ga", 0.8332, 0.6647, 0.5849], ["Ga", 0.8289, 0.1612, 0.5857], ["N", 0.1673, 0.6666, 0.5738], ["N", 0.3289, 0.9967, 0.5739], ["N", 0.1622, 0.1624, 0.5738], ["N", 0.3316, 0.4949, 0.5732], ["N", 0.4995, 0.8336, 0.5726], ["N", 0.5015, 0.333, 0.572], ["N", 0.6672, 0.6668, 0.573], ["N", 0.8347, 0.998, 0.5731], ["N", 0.6628, 0.1635, 0.5728], ["N", 0.8331, 0.4979, 0.5729], ["N", 0.0004, 0.829, 0.5719], ["N", 0.9971, 0.3297, 0.5729], ["Ga", 0.1668, 0.6673, 0.5327], ["Ga", 0.3326, 0.9989, 0.5328], ["Ga", 0.1657, 0.1657, 0.5325], ["Ga", 0.3332, 0.4993, 0.5322], ["Ga", 0.5001, 0.8339, 0.5323], ["Ga", 0.5006, 0.3335, 0.5318], ["Ga", 0.667, 0.6671, 0.5321], ["Ga", 0.8338, 0.9996, 0.5324], ["Ga", 0.6658, 0.166, 0.5323], ["Ga", 0.8333, 0.4996, 0.5321], ["Ga", 0.0007, 0.833, 0.5319], ["Ga", 0.9995, 0.3328, 0.5321], ["N", 0.0, 0.5, 0.5189], ["N", 0.1667, 0.8333, 0.5189], ["N", 0.0, 0.0, 0.5189], ["N", 0.1667, 0.3333, 0.5189], ["N", 0.3333, 0.6667, 0.5189], ["N", 0.3333, 0.1667, 0.5189], ["N", 0.5, 0.5, 0.5189], ["N", 0.6667, 0.8333, 0.5189], ["N", 0.5, 0.0, 0.5189], ["N", 0.6667, 0.3333, 0.5189], ["N", 0.8333, 0.6667, 0.5189], ["N", 0.8333, 0.1667, 0.5189], ["Ga", 0.0, 0.5, 0.478], ["Ga", 0.1667, 0.8333, 0.478], ["Ga", 0.0, 0.0, 0.478], ["Ga", 0.1667, 0.3333, 0.478], ["Ga", 0.3333, 0.6667, 0.478], ["Ga", 0.3333, 0.1667, 0.478], ["Ga", 0.5, 0.5, 0.478], ["Ga", 0.6667, 0.8333, 0.478], ["Ga", 0.5, 0.0, 0.478], ["Ga", 0.6667, 0.3333, 0.478], ["Ga", 0.8333, 0.6667, 0.478], ["Ga", 0.8333, 0.1667, 0.478], ["N", 0.1667, 0.6667, 0.4646], ["N", 0.3333, 1.0, 0.4646], ["N", 0.1667, 0.1667, 0.4646], ["N", 0.3333, 0.5, 0.4646], ["N", 0.5, 0.8333, 0.4646], ["N", 0.5, 0.3333, 0.4646], ["N", 0.6667, 0.6667, 0.4646], ["N", 0.8333, 1.0, 0.4646], ["N", 0.6667, 0.1667, 0.4646], ["N", 0.8333, 0.5, 0.4646], ["N", 0.0, 0.8333, 0.4646], ["N", 1.0, 0.3333, 0.4646], ["Ga", 0.1667, 0.6667, 0.4237], ["Ga", 0.3333, 1.0, 0.4237], ["Ga", 0.1667, 0.1667, 0.4237], ["Ga", 0.3333, 0.5, 0.4237], ["Ga", 0.5, 0.8333, 0.4237], ["Ga", 0.5, 0.3333, 0.4237], ["Ga", 0.6667, 0.6667, 0.4237], ["Ga", 0.8333, 1.0, 0.4237], ["Ga", 0.6667, 0.1667, 0.4237], ["Ga", 0.8333, 0.5, 0.4237], ["Ga", 0.0, 0.8333, 0.4237], ["Ga", 1.0, 0.3333, 0.4237], ["N", 0.0, 0.5, 0.4103], ["N", 0.1667, 0.8333, 0.4103], ["N", 0.0, 0.0, 0.4103], ["N", 0.1667, 0.3333, 0.4103], ["N", 0.3333, 0.6667, 0.4103], ["N", 0.3333, 0.1667, 0.4103], ["N", 0.5, 0.5, 0.4103], ["N", 0.6667, 0.8333, 0.4103], ["N", 0.5, 0.0, 0.4103], ["N", 0.6667, 0.3333, 0.4103], ["N", 0.8333, 0.6667, 0.4103], ["N", 0.8333, 0.1667, 0.4103], ["Ga", 0.0, 0.5, 0.3694], ["Ga", 0.1667, 0.8333, 0.3694], ["Ga", 0.0, 0.0, 0.3694], ["Ga", 0.1667, 0.3333, 0.3694], ["Ga", 0.3333, 0.6667, 0.3694], ["Ga", 0.3333, 0.1667, 0.3694], ["Ga", 0.5, 0.5, 0.3694], ["Ga", 0.6667, 0.8333, 0.3694], ["Ga", 0.5, 0.0, 0.3694], ["Ga", 0.6667, 0.3333, 0.3694], ["Ga", 0.8333, 0.6667, 0.3694], ["Ga", 0.8333, 0.1667, 0.3694], ["N", 0.1667, 0.6667, 0.356], ["N", 0.3333, 1.0, 0.356], ["N", 0.1667, 0.1667, 0.356], ["N", 0.3333, 0.5, 0.356], ["N", 0.5, 0.8333, 0.356], ["N", 0.5, 0.3333, 0.356], ["N", 0.6667, 0.6667, 0.356], ["N", 0.8333, 1.0, 0.356], ["N", 0.6667, 0.1667, 0.356], ["N", 0.8333, 0.5, 0.356], ["N", 0.0, 0.8333, 0.356], ["N", 1.0, 0.3333, 0.356], ["H", 0.3333, 1.0, 0.3347], ["H", 0.1667, 0.1667, 0.3347], ["H", 0.3333, 0.5, 0.3347], ["H", 0.5, 0.8333, 0.3347], ["H", 0.6667, 0.6667, 0.3347], ["H", 0.6667, 0.1667, 0.3347], ["H", 0.8333, 0.5, 0.3347], ["H", 0.0, 0.8333, 0.3347], ["H", 1.0, 0.3333, 0.3347], ["Ga", 0.0027, 0.4999, 0.9986], ["Ga", 0.1687, 0.8342, 0.0011], ["Ga", 0.003, 0.9981, 0.9997], ["Ga", 0.1737, 0.3389, 0.0015], ["Ga", 0.3362, 0.6667, 0.0029], ["Ga", 0.3312, 0.1651, 0.0008], ["Ga", 0.5013, 0.4945, 0.0001], ["Ga", 0.6655, 0.8269, 0.0006], ["Ga", 0.5046, 0.0064, 0.999], ["Ga", 0.6694, 0.3277, 0.9979], ["Ga", 0.8336, 0.6607, 0.9986], ["Ga", 0.8387, 0.1655, 0.0001], ["N", 0.1668, 0.6655, 0.0136], ["N", 0.3356, 0.0005, 0.0137], ["N", 0.1644, 0.168, 0.014], ["N", 0.3395, 0.5015, 0.0148], ["N", 0.5021, 0.8369, 0.0127], ["N", 0.5035, 0.3285, 0.0128], ["N", 0.6675, 0.6612, 0.0136], ["N", 0.8341, 0.9961, 0.0132], ["N", 0.6734, 0.1667, 0.0135], ["N", 0.8346, 0.4947, 0.0125], ["N", 0.9985, 0.829, 0.0131], ["N", 0.0044, 0.3356, 0.013], ["Ga", 0.1657, 0.6661, 0.0544], ["Ga", 0.3341, 0.0002, 0.0543], ["Ga", 0.166, 0.1666, 0.0546], ["Ga", 0.3345, 0.4999, 0.0551], ["Ga", 0.5011, 0.835, 0.0541], ["Ga", 0.5012, 0.3328, 0.0538], ["Ga", 0.6671, 0.6658, 0.0541], ["Ga", 0.8337, 0.9996, 0.054], ["Ga", 0.6677, 0.1672, 0.054], ["Ga", 0.8332, 0.4989, 0.0535], ["Ga", 0.9991, 0.8324, 0.054], ["Ga", 0.0003, 0.3339, 0.0541], ["N", 0.0, 0.5, 0.0677], ["N", 0.1667, 0.8333, 0.0677], ["N", 0.0, 0.0, 0.0677], ["N", 0.1667, 0.3333, 0.0677], ["N", 0.3333, 0.6667, 0.0677], ["N", 0.3333, 0.1667, 0.0677], ["N", 0.5, 0.5, 0.0677], ["N", 0.6667, 0.8333, 0.0677], ["N", 0.5, 0.0, 0.0677], ["N", 0.6667, 0.3333, 0.0677], ["N", 0.8333, 0.6667, 0.0677], ["N", 0.8333, 0.1667, 0.0677], ["Ga", 0.0, 0.5, 0.1086], ["Ga", 0.1667, 0.8333, 0.1086], ["Ga", 0.0, 0.0, 0.1086], ["Ga", 0.1667, 0.3333, 0.1086], ["Ga", 0.3333, 0.6667, 0.1086], ["Ga", 0.3333, 0.1667, 0.1086], ["Ga", 0.5, 0.5, 0.1086], ["Ga", 0.6667, 0.8333, 0.1086], ["Ga", 0.5, 0.0, 0.1086], ["Ga", 0.6667, 0.3333, 0.1086], ["Ga", 0.8333, 0.6667, 0.1086], ["Ga", 0.8333, 0.1667, 0.1086], ["N", 0.1667, 0.6667, 0.122], ["N", 0.3333, 1.0, 0.122], ["N", 0.1667, 0.1667, 0.122], ["N", 0.3333, 0.5, 0.122], ["N", 0.5, 0.8333, 0.122], ["N", 0.5, 0.3333, 0.122], ["N", 0.6667, 0.6667, 0.122], ["N", 0.8333, 1.0, 0.122], ["N", 0.6667, 0.1667, 0.122], ["N", 0.8333, 0.5, 0.122], ["N", 0.0, 0.8333, 0.122], ["N", 1.0, 0.3333, 0.122], ["Ga", 0.1667, 0.6667, 0.1629], ["Ga", 0.3333, 1.0, 0.1629], ["Ga", 0.1667, 0.1667, 0.1629], ["Ga", 0.3333, 0.5, 0.1629], ["Ga", 0.5, 0.8333, 0.1629], ["Ga", 0.5, 0.3333, 0.1629], ["Ga", 0.6667, 0.6667, 0.1629], ["Ga", 0.8333, 1.0, 0.1629], ["Ga", 0.6667, 0.1667, 0.1629], ["Ga", 0.8333, 0.5, 0.1629], ["Ga", 0.0, 0.8333, 0.1629], ["Ga", 1.0, 0.3333, 0.1629], ["N", 0.0, 0.5, 0.1763], ["N", 0.1667, 0.8333, 0.1763], ["N", 0.0, 0.0, 0.1763], ["N", 0.1667, 0.3333, 0.1763], ["N", 0.3333, 0.6667, 0.1763], ["N", 0.3333, 0.1667, 0.1763], ["N", 0.5, 0.5, 0.1763], ["N", 0.6667, 0.8333, 0.1763], ["N", 0.5, 0.0, 0.1763], ["N", 0.6667, 0.3333, 0.1763], ["N", 0.8333, 0.6667, 0.1763], ["N", 0.8333, 0.1667, 0.1763], ["Ga", 0.0, 0.5, 0.2172], ["Ga", 0.1667, 0.8333, 0.2172], ["Ga", 0.0, 0.0, 0.2172], ["Ga", 0.1667, 0.3333, 0.2172], ["Ga", 0.3333, 0.6667, 0.2172], ["Ga", 0.3333, 0.1667, 0.2172], ["Ga", 0.5, 0.5, 0.2172], ["Ga", 0.6667, 0.8333, 0.2172], ["Ga", 0.5, 0.0, 0.2172], ["Ga", 0.6667, 0.3333, 0.2172], ["Ga", 0.8333, 0.6667, 0.2172], ["Ga", 0.8333, 0.1667, 0.2172], ["N", 0.1667, 0.6667, 0.2306], ["N", 0.3333, 1.0, 0.2306], ["N", 0.1667, 0.1667, 0.2306], ["N", 0.3333, 0.5, 0.2306], ["N", 0.5, 0.8333, 0.2306], ["N", 0.5, 0.3333, 0.2306], ["N", 0.6667, 0.6667, 0.2306], ["N", 0.8333, 1.0, 0.2306], ["N", 0.6667, 0.1667, 0.2306], ["N", 0.8333, 0.5, 0.2306], ["N", 0.0, 0.8333, 0.2306], ["N", 1.0, 0.3333, 0.2306], ["H", 0.3333, 1.0, 0.2519], ["H", 0.1667, 0.1667, 0.2519], ["H", 0.3333, 0.5, 0.2519], ["H", 0.5, 0.8333, 0.2519], ["H", 0.6667, 0.6667, 0.2519], ["H", 0.6667, 0.1667, 0.2519], ["H", 0.8333, 0.5, 0.2519], ["H", 0.0, 0.8333, 0.2519], ["H", 1.0, 0.3333, 0.2519], ["O", 0.3577, 0.3008, 0.7181], ["B", 0.2628, 0.5265, 0.95], ["Sc", 0.1634, 0.2191, 0.747], ["O", 0.8443, 0.829, 0.8684], ["O", 0.8079, 0.6157, 0.9609], ["O", 0.0675, 0.1083, 0.7795], ["O", 0.6511, 0.8387, 0.6242], ["O", 0.5964, 0.6658, 0.861], ["O", 0.3421, 0.6528, 0.6238], ["O", 0.0206, 0.6494, 0.9116], ["O", 0.9065, 0.8636, 0.692], ["O", 0.4828, 0.4913, 0.9075], ["O", 0.3324, 0.1491, 0.9143], ["O", 0.521, 0.0477, 0.9615], ["O", 0.5547, 0.3893, 0.8703], ["O", 0.0868, 0.8246, 0.7007], ["Sc", 0.6047, 0.0573, 0.7097], ["O", 0.6987, 0.5057, 0.9108], ["O", 0.6823, 0.9081, 0.8681], ["Sc", 0.4754, 0.1575, 0.6492], ["Sc", 0.1812, 0.6996, 0.9384], ["O", 0.5135, 0.3545, 0.6686], ["O", 0.6777, 0.939, 0.7327], ["B", 0.5506, 0.4412, 0.7813], ["O", 0.8875, 0.3501, 0.9105], ["B", 0.2021, 0.4667, 0.7453], ["Sc", 0.3517, 0.3432, 0.6487], ["O", 0.78, 0.2785, 0.7159], ["O", 0.5483, 0.8026, 0.7727], ["O", 0.5676, 0.4842, 0.7531], ["O", 0.8711, 0.6972, 0.7272], ["B", 0.9508, 0.7876, 0.707], ["O", 0.3458, 0.5114, 0.6702], ["B", 0.369, 0.1869, 0.7248], ["O", 0.0139, 0.3097, 0.665], ["O", 0.2033, 0.8745, 0.7754], ["Sc", 0.5397, 0.4852, 0.7067], ["B", 0.7641, 0.3796, 0.7003], ["O", 0.0868, 0.3633, 0.7322], ["O", 0.4897, 0.0039, 0.6259], ["Sc", 0.1188, 0.0372, 0.6919], ["O", 0.1607, 0.3348, 0.6263], ["O", 0.1758, 0.841, 0.9625], ["O", 0.0761, 0.7695, 0.8668], ["B", 0.9742, 0.1411, 0.8496], ["O", 0.8701, 0.162, 0.962], ["Sc", 0.7063, 0.8323, 0.6998], ["O", 0.6204, 0.1396, 0.6709], ["B", 0.8857, 0.8518, 0.8965], ["O", 0.2975, 0.0494, 0.6723], ["Sc", 0.386, 0.5888, 0.8856], ["O", 0.0243, 0.929, 0.9026], ["Sc", 0.3671, 0.6834, 0.702], ["O", 0.2886, 0.1634, 0.9641], ["O", 0.5264, 0.6541, 0.7204], ["O", 0.521, 0.5082, 0.6244], ["O", 0.5398, 0.0056, 0.7558], ["B", 0.9877, 0.8132, 0.627], ["O", 0.955, 0.7588, 0.7734], ["B", 0.091, 0.2613, 0.6509], ["O", 0.2761, 0.6063, 0.7395], ["O", 0.6786, 0.3005, 0.9584], ["Sc", 0.4912, 0.4771, 0.8412], ["O", 0.0024, 0.4797, 0.6244], ["Sc", 0.1719, 0.9925, 0.9374], ["B", 0.6029, 0.1648, 0.9458], ["O", 0.2683, 0.4209, 0.7637], ["O", 0.9023, 0.1152, 0.9083], ["O", 0.1155, 0.8138, 0.6275], ["Sc", 0.8355, 0.9729, 0.9441], ["Sc", 0.4642, 0.6056, 0.7623], ["O", 0.8562, 0.522, 0.7586], ["Sc", 0.5158, 0.6697, 0.6465], ["O", 0.3812, 0.8848, 0.7084], ["O", 0.5764, 0.3379, 0.7878], ["O", 0.6842, 0.4257, 0.7125], ["O", 0.8227, 0.4369, 0.6751], ["B", 0.7028, 0.7958, 0.8655], ["O", 0.9842, 0.9338, 0.6239], ["B", 0.5808, 0.4579, 0.8946], ["Sc", 0.1812, 0.5279, 0.6476], ["Sc", 0.097, 0.9533, 0.8561], ["O", 0.6727, 0.8097, 0.9624], ["O", 0.4885, 0.4785, 0.9617], ["O", 0.1419, 0.1859, 0.6625], ["Sc", 0.2367, 0.8481, 0.6751], ["O", 0.0015, 0.9827, 0.961], ["Sc", 0.3411, 0.956, 0.7458], ["B", 0.59, 0.9125, 0.7558], ["O", 0.8083, 0.1498, 0.624], ["B", 0.1037, 0.7585, 0.8932], ["O", 0.2398, 0.0703, 0.7314], ["O", 0.0301, 0.1171, 0.7165], ["B", 0.5536, 0.9041, 0.8722], ["O", 0.989, 0.0678, 0.8274], ["O", 0.7824, 0.808, 0.916], ["O", 0.1398, 0.2448, 0.917], ["B", 0.0802, 0.8526, 0.7848], ["O", 0.4383, 0.7874, 0.8805], ["O", 0.0643, 0.1437, 0.8711], ["Sc", 0.0058, 0.3149, 0.9363], ["O", 0.2391, 0.5357, 0.9219], ["O", 0.3198, 0.6516, 0.9638], ["O", 0.2041, 0.3938, 0.962], ["B", 0.0403, 0.0403, 0.8034], ["B", 0.0396, 0.1636, 0.8984], ["O", 0.7778, 0.043, 0.6858], ["O", 0.3577, 0.2045, 0.6227], ["Sc", 0.8439, 0.4835, 0.9322], ["Sc", 0.4009, 0.052, 0.8888], ["O", 0.2316, 0.8581, 0.9075], ["Sc", 0.8386, 0.3233, 0.6436], ["O", 0.2915, 0.0533, 0.8581], ["O", 0.3266, 0.4697, 0.8545], ["O", 0.8891, 0.1911, 0.8533], ["Sc", 0.6762, 0.3529, 0.752], ["O", 0.6792, 0.3423, 0.6249], ["O", 0.205, 0.6552, 0.6773], ["O", 0.8618, 0.6816, 0.625], ["O", 0.5669, 0.0336, 0.8701], ["O", 0.5103, 0.5131, 0.7987], ["Sc", 0.9386, 0.2199, 0.7047], ["Sc", 0.3412, 0.3112, 0.935], ["Sc", 0.657, 0.6294, 0.9407], ["Sc", 0.7687, 0.1748, 0.8873], ["O", 0.0141, 0.5021, 0.9589], ["O", 0.5403, 0.8175, 0.6757], ["O", 0.0685, 0.93, 0.8079], ["O", 0.6101, 0.1516, 0.9175], ["Sc", 0.6917, 0.5117, 0.6499], ["B", 0.8987, 0.6555, 0.7534], ["O", 0.483, 0.1713, 0.7295], ["Sc", 0.6537, 0.9959, 0.6483], ["O", 0.6531, 0.6376, 0.6743]]}, "structure_after_r2scan": {"lattice_angstrom": [[9.567, 5.524, 0.0], [-9.567, 5.524, 0.0], [0.0, 0.0, 47.831]], "sites_fractional": [["Ga", 0.9999, 0.5024, 0.587], ["Ga", 0.1635, 0.834, 0.5869], ["Ga", 0.9963, 0.9967, 0.5869], ["Ga", 0.1617, 0.3339, 0.5864], ["Ga", 0.3354, 0.6694, 0.5861], ["Ga", 0.3333, 0.173, 0.5861], ["Ga", 0.5012, 0.5022, 0.5864], ["Ga", 0.6655, 0.8385, 0.5872], ["Ga", 0.4954, 0.0015, 0.5884], ["Ga", 0.6649, 0.3352, 0.5864], ["Ga", 0.8315, 0.6668, 0.5849], ["Ga", 0.8285, 0.1665, 0.5867], ["N", 0.1669, 0.6693, 0.5739], ["N", 0.3289, 0.0016, 0.5742], ["N", 0.1618, 0.1668, 0.5741], ["N", 0.3314, 0.4983, 0.5736], ["N", 0.4986, 0.8377, 0.5731], ["N", 0.5018, 0.3379, 0.5723], ["N", 0.6665, 0.6711, 0.5734], ["N", 0.8335, 0.0025, 0.5736], ["N", 0.6622, 0.1672, 0.5733], ["N", 0.8332, 0.501, 0.5731], ["N", 0.9988, 0.8326, 0.5721], ["N", 0.9968, 0.3338, 0.5734], ["Ga", 0.1666, 0.6672, 0.5327], ["Ga", 0.3331, 0.9999, 0.5329], ["Ga", 0.1657, 0.1664, 0.5327], ["Ga", 0.3332, 0.4996, 0.5325], ["Ga", 0.5001, 0.8346, 0.5326], ["Ga", 0.5009, 0.3343, 0.532], ["Ga", 0.6666, 0.6676, 0.5324], ["Ga", 0.8335, 0.0003, 0.5326], ["Ga", 0.6656, 0.1664, 0.5327], ["Ga", 0.8333, 0.4999, 0.5323], ["Ga", 0.0003, 0.8334, 0.5319], ["Ga", 0.9994, 0.3331, 0.5325], ["N", 0.0, 0.5, 0.5189], ["N", 0.1667, 0.8333, 0.5189], ["N", 0.0, 0.0, 0.5189], ["N", 0.1667, 0.3333, 0.5189], ["N", 0.3333, 0.6667, 0.5189], ["N", 0.3333, 0.1667, 0.5189], ["N", 0.5, 0.5, 0.5189], ["N", 0.6667, 0.8333, 0.5189], ["N", 0.5, 0.0, 0.5189], ["N", 0.6667, 0.3333, 0.5189], ["N", 0.8333, 0.6667, 0.5189], ["N", 0.8333, 0.1667, 0.5189], ["Ga", 0.0, 0.5, 0.478], ["Ga", 0.1667, 0.8333, 0.478], ["Ga", 0.0, 0.0, 0.478], ["Ga", 0.1667, 0.3333, 0.478], ["Ga", 0.3333, 0.6667, 0.478], ["Ga", 0.3333, 0.1667, 0.478], ["Ga", 0.5, 0.5, 0.478], ["Ga", 0.6667, 0.8333, 0.478], ["Ga", 0.5, 0.0, 0.478], ["Ga", 0.6667, 0.3333, 0.478], ["Ga", 0.8333, 0.6667, 0.478], ["Ga", 0.8333, 0.1667, 0.478], ["N", 0.1667, 0.6667, 0.4646], ["N", 0.3333, 1.0, 0.4646], ["N", 0.1667, 0.1667, 0.4646], ["N", 0.3333, 0.5, 0.4646], ["N", 0.5, 0.8333, 0.4646], ["N", 0.5, 0.3333, 0.4646], ["N", 0.6667, 0.6667, 0.4646], ["N", 0.8333, 1.0, 0.4646], ["N", 0.6667, 0.1667, 0.4646], ["N", 0.8333, 0.5, 0.4646], ["N", 0.0, 0.8333, 0.4646], ["N", 1.0, 0.3333, 0.4646], ["Ga", 0.1667, 0.6667, 0.4237], ["Ga", 0.3333, 1.0, 0.4237], ["Ga", 0.1667, 0.1667, 0.4237], ["Ga", 0.3333, 0.5, 0.4237], ["Ga", 0.5, 0.8333, 0.4237], ["Ga", 0.5, 0.3333, 0.4237], ["Ga", 0.6667, 0.6667, 0.4237], ["Ga", 0.8333, 1.0, 0.4237], ["Ga", 0.6667, 0.1667, 0.4237], ["Ga", 0.8333, 0.5, 0.4237], ["Ga", 0.0, 0.8333, 0.4237], ["Ga", 1.0, 0.3333, 0.4237], ["N", 0.0, 0.5, 0.4103], ["N", 0.1667, 0.8333, 0.4103], ["N", 0.0, 0.0, 0.4103], ["N", 0.1667, 0.3333, 0.4103], ["N", 0.3333, 0.6667, 0.4103], ["N", 0.3333, 0.1667, 0.4103], ["N", 0.5, 0.5, 0.4103], ["N", 0.6667, 0.8333, 0.4103], ["N", 0.5, 0.0, 0.4103], ["N", 0.6667, 0.3333, 0.4103], ["N", 0.8333, 0.6667, 0.4103], ["N", 0.8333, 0.1667, 0.4103], ["Ga", 0.0, 0.5, 0.3694], ["Ga", 0.1667, 0.8333, 0.3694], ["Ga", 0.0, 0.0, 0.3694], ["Ga", 0.1667, 0.3333, 0.3694], ["Ga", 0.3333, 0.6667, 0.3694], ["Ga", 0.3333, 0.1667, 0.3694], ["Ga", 0.5, 0.5, 0.3694], ["Ga", 0.6667, 0.8333, 0.3694], ["Ga", 0.5, 0.0, 0.3694], ["Ga", 0.6667, 0.3333, 0.3694], ["Ga", 0.8333, 0.6667, 0.3694], ["Ga", 0.8333, 0.1667, 0.3694], ["N", 0.1667, 0.6667, 0.356], ["N", 0.3333, 1.0, 0.356], ["N", 0.1667, 0.1667, 0.356], ["N", 0.3333, 0.5, 0.356], ["N", 0.5, 0.8333, 0.356], ["N", 0.5, 0.3333, 0.356], ["N", 0.6667, 0.6667, 0.356], ["N", 0.8333, 1.0, 0.356], ["N", 0.6667, 0.1667, 0.356], ["N", 0.8333, 0.5, 0.356], ["N", 0.0, 0.8333, 0.356], ["N", 1.0, 0.3333, 0.356], ["H", 0.3333, 1.0, 0.3347], ["H", 0.1667, 0.1667, 0.3347], ["H", 0.3333, 0.5, 0.3347], ["H", 0.5, 0.8333, 0.3347], ["H", 0.6667, 0.6667, 0.3347], ["H", 0.6667, 0.1667, 0.3347], ["H", 0.8333, 0.5, 0.3347], ["H", 0.0, 0.8333, 0.3347], ["H", 1.0, 0.3333, 0.3347], ["Ga", 0.0023, 0.5002, 0.9984], ["Ga", 0.1684, 0.834, 0.0008], ["Ga", 0.0019, 0.9975, 0.9998], ["Ga", 0.1723, 0.3381, 0.0013], ["Ga", 0.3353, 0.6661, 0.0025], ["Ga", 0.3299, 0.1653, 0.0004], ["Ga", 0.4999, 0.4944, 0.9997], ["Ga", 0.6651, 0.8274, 0.0004], ["Ga", 0.5041, 0.0077, 0.999], ["Ga", 0.6691, 0.3282, 0.9983], ["Ga", 0.8323, 0.661, 0.9986], ["Ga", 0.8387, 0.1655, 0.9999], ["N", 0.1667, 0.6656, 0.0135], ["N", 0.3349, 0.001, 0.0135], ["N", 0.1634, 0.1677, 0.014], ["N", 0.3383, 0.501, 0.0146], ["N", 0.5012, 0.837, 0.0125], ["N", 0.5026, 0.3287, 0.0127], ["N", 0.6664, 0.6613, 0.0134], ["N", 0.8337, 0.9961, 0.0132], ["N", 0.6736, 0.1672, 0.0135], ["N", 0.8345, 0.4956, 0.0124], ["N", 0.9985, 0.829, 0.013], ["N", 0.0039, 0.3357, 0.0129], ["Ga", 0.1657, 0.6661, 0.0543], ["Ga", 0.3339, 0.0003, 0.0541], ["Ga", 0.1658, 0.1666, 0.0545], ["Ga", 0.3344, 0.4998, 0.0549], ["Ga", 0.5008, 0.835, 0.0539], ["Ga", 0.5009, 0.3328, 0.0537], ["Ga", 0.6669, 0.6657, 0.054], ["Ga", 0.8336, 0.9997, 0.0539], ["Ga", 0.6677, 0.1671, 0.054], ["Ga", 0.8333, 0.4992, 0.0534], ["Ga", 0.9991, 0.8323, 0.0539], ["Ga", 0.0003, 0.334, 0.0539], ["N", 0.0, 0.5, 0.0677], ["N", 0.1667, 0.8333, 0.0677], ["N", 0.0, 0.0, 0.0677], ["N", 0.1667, 0.3333, 0.0677], ["N", 0.3333, 0.6667, 0.0677], ["N", 0.3333, 0.1667, 0.0677], ["N", 0.5, 0.5, 0.0677], ["N", 0.6667, 0.8333, 0.0677], ["N", 0.5, 0.0, 0.0677], ["N", 0.6667, 0.3333, 0.0677], ["N", 0.8333, 0.6667, 0.0677], ["N", 0.8333, 0.1667, 0.0677], ["Ga", 0.0, 0.5, 0.1086], ["Ga", 0.1667, 0.8333, 0.1086], ["Ga", 0.0, 0.0, 0.1086], ["Ga", 0.1667, 0.3333, 0.1086], ["Ga", 0.3333, 0.6667, 0.1086], ["Ga", 0.3333, 0.1667, 0.1086], ["Ga", 0.5, 0.5, 0.1086], ["Ga", 0.6667, 0.8333, 0.1086], ["Ga", 0.5, 0.0, 0.1086], ["Ga", 0.6667, 0.3333, 0.1086], ["Ga", 0.8333, 0.6667, 0.1086], ["Ga", 0.8333, 0.1667, 0.1086], ["N", 0.1667, 0.6667, 0.122], ["N", 0.3333, 1.0, 0.122], ["N", 0.1667, 0.1667, 0.122], ["N", 0.3333, 0.5, 0.122], ["N", 0.5, 0.8333, 0.122], ["N", 0.5, 0.3333, 0.122], ["N", 0.6667, 0.6667, 0.122], ["N", 0.8333, 1.0, 0.122], ["N", 0.6667, 0.1667, 0.122], ["N", 0.8333, 0.5, 0.122], ["N", 0.0, 0.8333, 0.122], ["N", 1.0, 0.3333, 0.122], ["Ga", 0.1667, 0.6667, 0.1629], ["Ga", 0.3333, 1.0, 0.1629], ["Ga", 0.1667, 0.1667, 0.1629], ["Ga", 0.3333, 0.5, 0.1629], ["Ga", 0.5, 0.8333, 0.1629], ["Ga", 0.5, 0.3333, 0.1629], ["Ga", 0.6667, 0.6667, 0.1629], ["Ga", 0.8333, 1.0, 0.1629], ["Ga", 0.6667, 0.1667, 0.1629], ["Ga", 0.8333, 0.5, 0.1629], ["Ga", 0.0, 0.8333, 0.1629], ["Ga", 1.0, 0.3333, 0.1629], ["N", 0.0, 0.5, 0.1763], ["N", 0.1667, 0.8333, 0.1763], ["N", 0.0, 0.0, 0.1763], ["N", 0.1667, 0.3333, 0.1763], ["N", 0.3333, 0.6667, 0.1763], ["N", 0.3333, 0.1667, 0.1763], ["N", 0.5, 0.5, 0.1763], ["N", 0.6667, 0.8333, 0.1763], ["N", 0.5, 0.0, 0.1763], ["N", 0.6667, 0.3333, 0.1763], ["N", 0.8333, 0.6667, 0.1763], ["N", 0.8333, 0.1667, 0.1763], ["Ga", 0.0, 0.5, 0.2172], ["Ga", 0.1667, 0.8333, 0.2172], ["Ga", 0.0, 0.0, 0.2172], ["Ga", 0.1667, 0.3333, 0.2172], ["Ga", 0.3333, 0.6667, 0.2172], ["Ga", 0.3333, 0.1667, 0.2172], ["Ga", 0.5, 0.5, 0.2172], ["Ga", 0.6667, 0.8333, 0.2172], ["Ga", 0.5, 0.0, 0.2172], ["Ga", 0.6667, 0.3333, 0.2172], ["Ga", 0.8333, 0.6667, 0.2172], ["Ga", 0.8333, 0.1667, 0.2172], ["N", 0.1667, 0.6667, 0.2306], ["N", 0.3333, 1.0, 0.2306], ["N", 0.1667, 0.1667, 0.2306], ["N", 0.3333, 0.5, 0.2306], ["N", 0.5, 0.8333, 0.2306], ["N", 0.5, 0.3333, 0.2306], ["N", 0.6667, 0.6667, 0.2306], ["N", 0.8333, 1.0, 0.2306], ["N", 0.6667, 0.1667, 0.2306], ["N", 0.8333, 0.5, 0.2306], ["N", 0.0, 0.8333, 0.2306], ["N", 1.0, 0.3333, 0.2306], ["H", 0.3333, 1.0, 0.2519], ["H", 0.1667, 0.1667, 0.2519], ["H", 0.3333, 0.5, 0.2519], ["H", 0.5, 0.8333, 0.2519], ["H", 0.6667, 0.6667, 0.2519], ["H", 0.6667, 0.1667, 0.2519], ["H", 0.8333, 0.5, 0.2519], ["H", 0.0, 0.8333, 0.2519], ["H", 1.0, 0.3333, 0.2519], ["O", 0.3527, 0.3212, 0.7178], ["B", 0.2613, 0.5226, 0.9495], ["Sc", 0.1685, 0.2495, 0.7464], ["O", 0.8383, 0.823, 0.8674], ["O", 0.8052, 0.6186, 0.9608], ["O", 0.0869, 0.1306, 0.7783], ["O", 0.6491, 0.8515, 0.625], ["O", 0.593, 0.6501, 0.8606], ["O", 0.3402, 0.6613, 0.6242], ["O", 0.0219, 0.6486, 0.9115], ["O", 0.8933, 0.8712, 0.7096], ["O", 0.4771, 0.4808, 0.9069], ["O", 0.3214, 0.1457, 0.9142], ["O", 0.5197, 0.052, 0.9617], ["O", 0.5583, 0.3827, 0.8704], ["O", 0.0591, 0.834, 0.6898], ["Sc", 0.6051, 0.0905, 0.7117], ["O", 0.697, 0.5066, 0.9109], ["O", 0.6713, 0.894, 0.8638], ["Sc", 0.4773, 0.1739, 0.6498], ["Sc", 0.1847, 0.7, 0.9378], ["O", 0.5127, 0.3699, 0.6697], ["O", 0.6773, 0.9752, 0.7345], ["B", 0.5433, 0.4808, 0.783], ["O", 0.88, 0.3485, 0.9115], ["B", 0.2005, 0.4934, 0.7458], ["Sc", 0.3488, 0.3544, 0.6494], ["O", 0.777, 0.3053, 0.717], ["O", 0.5366, 0.8382, 0.7733], ["O", 0.5607, 0.507, 0.7543], ["O", 0.9535, 0.7121, 0.7321], ["B", 0.9611, 0.7974, 0.7113], ["O", 0.3463, 0.52, 0.6706], ["B", 0.366, 0.2084, 0.7241], ["O", 0.0163, 0.3264, 0.6662], ["O", 0.2075, 0.9216, 0.7788], ["Sc", 0.5356, 0.5094, 0.707], ["B", 0.763, 0.4086, 0.7024], ["O", 0.0839, 0.3898, 0.7331], ["O", 0.4871, 0.0155, 0.6269], ["Sc", 0.1142, 0.0503, 0.6928], ["O", 0.1583, 0.3464, 0.6268], ["O", 0.1753, 0.8385, 0.9623], ["O", 0.0729, 0.7702, 0.8668], ["B", 0.9607, 0.155, 0.8479], ["O", 0.8714, 0.1613, 0.9619], ["Sc", 0.7055, 0.8592, 0.703], ["O", 0.6242, 0.1593, 0.6714], ["B", 0.8769, 0.849, 0.8955], ["O", 0.297, 0.062, 0.6725], ["Sc", 0.383, 0.5717, 0.8827], ["O", 0.0155, 0.9296, 0.9022], ["Sc", 0.3713, 0.7291, 0.7045], ["O", 0.2837, 0.1624, 0.9639], ["O", 0.5265, 0.6829, 0.7217], ["O", 0.52, 0.5206, 0.6252], ["O", 0.5566, 0.0586, 0.7594], ["B", 0.9834, 0.8189, 0.6266], ["O", 0.96, 0.7682, 0.7806], ["B", 0.0884, 0.2734, 0.6515], ["O", 0.2714, 0.6339, 0.7406], ["O", 0.6779, 0.305, 0.959], ["Sc", 0.499, 0.4633, 0.8384], ["O", 0.0031, 0.4923, 0.6255], ["Sc", 0.1662, 0.9892, 0.9374], ["B", 0.598, 0.1709, 0.9461], ["O", 0.2704, 0.4485, 0.7634], ["O", 0.8888, 0.1095, 0.9073], ["O", 0.1136, 0.821, 0.6268], ["Sc", 0.8333, 0.9715, 0.9434], ["Sc", 0.4611, 0.6405, 0.7634], ["O", 0.8439, 0.5323, 0.7657], ["Sc", 0.5142, 0.6838, 0.6481], ["O", 0.3943, 0.9193, 0.7141], ["O", 0.5594, 0.3759, 0.7934], ["O", 0.6912, 0.463, 0.7154], ["O", 0.8146, 0.4552, 0.676], ["B", 0.6954, 0.784, 0.8634], ["O", 0.9816, 0.94, 0.6241], ["B", 0.5796, 0.4528, 0.8943], ["Sc", 0.1839, 0.5419, 0.6493], ["Sc", 0.0945, 0.9544, 0.8574], ["O", 0.6726, 0.8105, 0.9624], ["O", 0.4839, 0.4785, 0.9614], ["O", 0.1368, 0.1941, 0.6625], ["Sc", 0.2165, 0.8598, 0.6667], ["O", 0.9974, 0.9791, 0.961], ["Sc", 0.3522, 0.9945, 0.7497], ["B", 0.5923, 0.9544, 0.7579], ["O", 0.8095, 0.166, 0.6251], ["B", 0.1026, 0.758, 0.893], ["O", 0.2399, 0.0863, 0.7296], ["O", 0.037, 0.1476, 0.7157], ["B", 0.5458, 0.89, 0.8711], ["O", 0.9767, 0.119, 0.8213], ["O", 0.7735, 0.8059, 0.9149], ["O", 0.1275, 0.2383, 0.9146], ["B", 0.0809, 0.8829, 0.789], ["O", 0.4322, 0.7704, 0.8793], ["O", 0.0421, 0.1336, 0.8685], ["Sc", 0.0036, 0.315, 0.9357], ["O", 0.2393, 0.5302, 0.9214], ["O", 0.3164, 0.6475, 0.9635], ["O", 0.2002, 0.3893, 0.9616], ["B", 0.0422, 0.074, 0.8035], ["B", 0.0239, 0.156, 0.8965], ["O", 0.7811, 0.0629, 0.6869], ["O", 0.358, 0.2169, 0.6229], ["Sc", 0.8434, 0.4872, 0.9325], ["Sc", 0.3992, 0.056, 0.8891], ["O", 0.2293, 0.8592, 0.9072], ["Sc", 0.8365, 0.3385, 0.645], ["O", 0.2891, 0.0541, 0.8583], ["O", 0.3319, 0.4449, 0.8525], ["O", 0.8791, 0.2061, 0.8551], ["Sc", 0.6629, 0.3798, 0.7558], ["O", 0.6773, 0.354, 0.6254], ["O", 0.2211, 0.6887, 0.6765], ["O", 0.8597, 0.6878, 0.6249], ["O", 0.5582, 0.0198, 0.8725], ["O", 0.5134, 0.5647, 0.7989], ["Sc", 0.937, 0.2428, 0.7059], ["Sc", 0.3319, 0.3081, 0.9344], ["Sc", 0.6519, 0.628, 0.9402], ["Sc", 0.7576, 0.1771, 0.888], ["O", 0.0135, 0.5023, 0.9588], ["O", 0.5396, 0.8368, 0.6763], ["O", 0.0597, 0.9595, 0.8114], ["O", 0.599, 0.1609, 0.9176], ["Sc", 0.6894, 0.5265, 0.6509], ["B", 0.9195, 0.6688, 0.7597], ["O", 0.4837, 0.2033, 0.7311], ["Sc", 0.6539, 0.0104, 0.6495], ["O", 0.6552, 0.6567, 0.6754]]}, "definitions": "The barrier for holes is the channel's valence edge less the insulator's, and that for electrons is the insulator's conduction edge less the channel's. By our own rule, the glass's valence edge passes over one filled level for every 20 anions, which in oxides usually puts it 0.2 to 0.7 eV under the highest, and with nitrogen can put it further. Its conduction edge passes over up to as many empty levels that are spread over fewer than ten atoms.", "run_times": ["r²SCAN and HSE06 on the channel's crystal (4 atoms): 11 s on 16 vCPUs (Intel Xeon).", "melt, quench and vibrations of the glass with PET-MAD, 6 runs (115 atoms): 1,455 to 3,035 s each on 4 vCPUs (AMD EPYC, Intel Xeon).", "r²SCAN relaxation of the glass in the DFT code, 6 runs (115 atoms): 181 to 1,124 s each on 16 vCPUs (AMD EPYC, Intel Xeon).", "levels of the glass in the DFT code, once with HSE06 and twice with dielectric-dependent PBE0, 6 runs (115 atoms): 339 to 747 s each on 16 vCPUs (AMD EPYC, Intel Xeon).", "melt and quench of the insulator on the channel with PET-MAD, 10 runs (302 atoms): 718 to 1,752 s each on 16 vCPUs (AMD EPYC, Intel Xeon).", "r²SCAN relaxation of the stack in the DFT code, 10 runs (392 atoms): 630 to 1,550 s each on 16 vCPUs (Intel Xeon)."]}